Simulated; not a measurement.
{"step": "Ir(CH3C(O)CHC(CH2)O)(acac)2* → Ir(acac)2* + CH3C(O)CHC(CH2)O*", "abbreviations": {"acac": "acetylacetonate, C5H7O2"}, "face": "Ir(100)", "about": "Part of a network of reactions for the thermal atomic layer deposition of Ir on itself. The slab was cut from the crystal at rev-vdW-DF2's lattice (a = 3.859 Å), and is 7.7 Å thick, with its lowest 60% of atoms held. In rev-vdW-DF2 its surface energy is 22% above that of the lowest face that was tried, (111). In rev-vdW-DF2's tests of this slab with Cl, CO and an adatom, a finer k-mesh than the energies' moved an energy of adsorption by up to 0.009 eV (0.5%), a wider cell (where the site was the same) by 0.02 eV (0.9%), and more held layers by 0.06 eV (3.3%), where the percentages are of those energies' mean size. This face is as it was cut. A real clean Ir(100) takes on a denser, nearly hexagonal top layer, which many adsorbates undo, and which wasn't calculated.", "method": "Plane-wave PAW DFT in our DFT code. rev-vdW-DF2 made the structures and vibrations, from starts that learned potentials proposed, and r²SCAN+rVV10, optB88-vdW and RPBE are single points on those structures. optB88-vdW is close kin to rev-vdW-DF2, so their agreement shows little, and RPBE has no dispersion, so it binds large fragments too weakly. A star marks what is adsorbed. Each fragment is alone in its cell on a clean face, where a film that grows is crowded and rough. Energies are electronic, with no zero-point energy unless they say so. The slab is Ir125, with its lowest 75 atoms held, in a cell of 1.86 nm² by 27.5 Å, with a dipole correction. Its k-mesh is 2×2 shifted for structures and 3×3 shifted for energies, which are extrapolated from a Gaussian smearing of 0.2 eV. Each energy had a search for lower electronic states. rev-vdW-DF2's also tested for a magnet, and the other methods have spin only where it found one. Wavenumbers are with the slab held still, so by the reduced mass the stretch of a bond to one of its atoms is too low, by up to about half where that atom is much the lighter. Reactants and products are each at their lowest found, and apart, from runs that aren't among those timed here. Atoms count as bonded within 1.22 times the sum of their covalent radii plus 0.1 Å, and hollows of different stacking aren't told apart.", "search": "The learned potential PET-MAD began 32 scans, and refined the lowest, which it also tried at 24 other places. Another learned potential climbed from 32 copies of the lowest tops. A second search began from a low pose of Ir(CH3C(O)CHC(CH2)O)(acac)2* that DFT had relaxed. DFT tried 2 of the lowest paths, and a lower one may exist. Moves between sites and conformers are taken to be faster than the step. One calculator jumped between all these structures, which is the likely cause of any warning on its trajectory's energy.", "known_errors": ["Against 15 barriers of small molecules on Ru, Rh, Ir and NiAl, derived from measurements (three are those of functionals that match molecular beams, one of them RPBE), the mean absolute error was 0.41 eV (46% of the mean size) in rev-vdW-DF2, 0.50 (55%) in r²SCAN+rVV10, 0.35 (39%) in optB88-vdW and 0.16 (18%) in RPBE. On average rev-vdW-DF2 put the 7 from the gas 0.56 eV (77%) too low, the 5 splittings on the surface 0.29 eV (31%) too low and the 3 recombinations 0.28 eV (22%) too high. In rev-vdW-DF2, 29 differences between them of over 0.2 eV (0.87 on average) were 58% off, and 86% had the right sign. So rev-vdW-DF2 missed our pass mark (0.2 eV and 25%, with differences under 50% off and 85% right in sign). RPBE met it. Trends between faces are barely tested. No measured case had a halogen, a precursor or a large ligand, or was on Mo or a silicide.", "In all 26 whole reactions that were checked against tabulated enthalpies (of metal halides, carbonyls and RuO₄), all four methods put the way from the gaseous precursor to the film too far uphill, by a mean 1.6 to 1.9 eV a molecule (47% to 57% of the mean size). Their spread doesn't show this error, and how it's shared among the steps is unknown.", "A random 162 steps were searched again on PET-MAD alone, about three times as hard and from another seed. In rev-vdW-DF2 its top was over 0.1 eV lower (about 14% of a typical barrier) in 24, and that much higher in 11. Only 10 of the lower ones were converged saddles that lead to the products, and those were at most 0.5 eV lower.", "As a test of the program alone, VASP made r²SCAN+rVV10 single points on the same structures for 1099 steps of smaller fragments without spin. Its barriers differed from our DFT code's by a mean 0.004 eV (0.6% of their mean size), and by at most 0.03."], "outcome": "The top is a saddle that was converged on DFT's forces, with a negative curvature along its mode. DFT relaxations from its two sides gave the structures before and after it. Those could stop at 0.05 eV/Å, so either may be a shelf and no true minimum.", "top_above_the_reactants_eV": {"rev-vdW-DF2": 1.13, "r²SCAN+rVV10": 1.3, "optB88-vdW": 1.12, "RPBE": 0.52, "range": "0.78 eV, 77% of their mean size (0.18 eV without RPBE)"}, "reaction_energy_eV": {"rev-vdW-DF2": -0.87, "r²SCAN+rVV10": -0.88, "optB88-vdW": -0.75, "RPBE": -1.02, "range": "0.27 eV, 31% of their mean size (0.13 eV without RPBE)", "signs": "agree"}, "rates": {"about": "By transition-state theory, at kT/h over the highest in free energy of the top and the two sides, with no tunnelling, diffusion or count of equivalent paths. Where two fragments meet, a constant is per site, and is to be multiplied by both coverages. The adsorbate's atoms vibrate harmonically on a rigid slab, with imaginary modes and those under 50 cm⁻¹ raised to that, which understates the entropy of what is loosely bound.", "°C": [200, 300, 400], "forward": {"rev-vdW-DF2_zero_point_change_to_the_top_eV": -0.16, "rev-vdW-DF2_prefactor_over_the_top_at_300_°C_per_s": "6.8e+14", "log10_rate_constant_per_s": {"rev-vdW-DF2": [4.4, 6.4, 7.7], "r²SCAN+rVV10": [2.6, 4.9, 6.5], "optB88-vdW": [4.5, 6.4, 7.8], "RPBE": [10.9, 11.7, 12.3], "range": [8.3, 6.8, 5.8], "range_without_RPBE": [1.9, 1.5, 1.3]}}, "backward": {"rev-vdW-DF2_zero_point_change_to_the_top_eV": -0.08, "rev-vdW-DF2_prefactor_over_the_top_at_300_°C_per_s": "2.8e+14", "log10_rate_constant_per_s": {"rev-vdW-DF2": [-6.0, -2.4, 0.2], "r²SCAN+rVV10": [-7.9, -4.0, -1.2], "optB88-vdW": [-4.7, -1.3, 1.1], "RPBE": [-1.1, 1.7, 3.6], "range": [6.8, 5.7, 4.8], "range_without_RPBE": [3.2, 2.7, 2.3]}}}, "in_rev-vdW-DF2": {"apart": {"Ir(CH3C(O)CHC(CH2)O)(acac)2*": "Ir to 1 Ir; C to 1 Ir (×6); O to 1 Ir (×3); C to 2 Ir (×2)", "Ir(acac)2*": "Ir to 4 Ir; C to 1 Ir (×4); O to 1 Ir; O to 2 Ir", "CH3C(O)CHC(CH2)O*": "C to 1 Ir (×3); O to 2 Ir (×2)"}, "along_the_path": {"before": {"eV_against_the_top_on_the_structures_mesh": -0.42, "parting_Ir1–O6_Å": 2.03, "bonded": "Ir to 4 Ir; C to 1 Ir (×7); O to 1 Ir (×3)"}, "top": {"eV_against_the_top_on_the_structures_mesh": 0.0, "parting_Ir1–O6_Å": 2.79, "bonded": "Ir to 4 Ir; C to 2 Ir; H to 1 Ir; C to 1 Ir (×5); O to 1 Ir (×3)"}, "after": {"eV_against_the_top_on_the_structures_mesh": -0.03, "parting_Ir1–O6_Å": 3.36, "bonded": "Ir to 4 Ir; C to 2 Ir; H to 1 Ir; C to 1 Ir (×5); O to 1 Ir (×3)"}}, "at_the_top": {"bonds_to_the_slab_Å": {"Ir1–Ir(s)": [2.52, 2.53, 2.58, 2.64], "C2–Ir(s)": [2.17, 2.45], "H3–Ir(s)": [1.92], "C7–Ir(s)": [2.1], "O14–Ir(s)": [2.14], "C21–Ir(s)": [2.22], "C23–Ir(s)": [2.14], "O28–Ir(s)": [2.07], "C35–Ir(s)": [2.16], "C37–Ir(s)": [2.11], "O42–Ir(s)": [2.04]}, "own_bonds_Å": {"C2–H3": 1.18, "C2–C5": 1.51, "C5–O6": 1.24, "C5–C7": 1.53, "C7–C9": 1.5, "C9–C10": 1.49, "C9–O14": 1.25, "C15–C19": 1.51, "Ir1–O20": 2.18, "C19–O20": 1.27, "C19–C21": 1.47, "C21–C23": 1.52, "C23–C24": 1.52, "C23–O28": 1.36, "C29–C33": 1.5, "Ir1–O34": 2.09, "C33–O34": 1.25, "C33–C35": 1.48, "C35–C37": 1.58, "C37–C38": 1.52, "C37–O42": 1.37}, "bader_charge_e": -1.17, "bader_charges_e": {"Ir1": 0.53, "C2": -0.22, "C5": 0.9, "O6": -1.12, "C7": -0.16, "C9": 0.86, "C10": 0.01, "O14": -1.07, "C15": 0.0, "C19": 0.81, "O20": -1.09, "C21": -0.12, "C23": 0.5, "C24": 0.03, "O28": -0.95, "C29": 0.01, "C33": 0.86, "O34": -1.06, "C35": -0.12, "C37": 0.48, "C38": 0.02, "O42": -0.95}, "work_function_eV": {"clean": 5.81, "with_it": 4.33}, "d_band_centre_of_the_bonded_atoms_when_clean_eV": -2.03, "largest_move_of_a_slab_atom_Å": 0.31, "wavenumbers_cm-1": "33i 21 67 78 82 92 97 101 103 112 114 127 133 137 143 155 161 162 171 189 193 207 210 225 232 238 244 251 280 282 284 291 338 346 349 381 392 408 422 430 452 507 534 553 555 555 574 604 610 629 633 639 647 676 694 783 790 852 858 865 885 888 928 930 948 976 979 988 988 994 995 1003 1005 1010 1057 1069 1084 1107 1115 1125 1155 1167 1169 1233 1252 1322 1326 1327 1334 1335 1336 1356 1387 1400 1405 1406 1407 1416 1417 1421 1425 1426 1453 1523 1531 1537 2171 2862 2894 2903 2934 2940 2947 2949 2950 2959 2985 2990 3006 3010 3014 3018 3019 3055 3059 3066", "structure_Å": "Ir1 0.00 0.00 1.76; C2 -3.79 -2.37 1.86; H3 -4.18 -3.47 1.90; H4 -4.49 -1.86 2.55; C5 -2.38 -2.37 2.40; O6 -1.96 -1.44 3.11; C7 -1.54 -3.60 2.08; H8 -2.12 -4.49 2.43; C9 -0.22 -3.68 2.77; C10 -0.17 -3.60 4.26; H11 -0.20 -2.53 4.52; H12 0.75 -4.05 4.65; H13 -1.06 -4.06 4.71; O14 0.87 -3.86 2.17; C15 3.35 -2.32 3.60; H16 3.15 -2.18 4.67; H17 4.43 -2.42 3.44; H18 2.85 -3.25 3.28; C19 2.76 -1.15 2.84; O20 1.51 -0.99 2.98; C21 3.70 -0.30 2.11; H22 4.72 -0.49 2.47; C23 3.46 1.20 2.03; C24 4.28 2.01 3.04; H25 4.15 3.08 2.85; H26 3.91 1.78 4.06; H27 5.35 1.76 2.97; O28 2.17 1.62 2.01; C29 -1.81 2.51 4.72; H30 -2.19 1.63 5.27; H31 -2.62 3.24 4.59; H32 -1.01 2.95 5.33; C33 -1.24 2.04 3.42; O34 -0.40 1.11 3.49; C35 -1.64 2.71 2.16; H36 -2.69 3.01 2.28; C37 -0.87 4.08 2.00; C38 -1.33 5.21 2.91; H39 -0.95 5.04 3.94; H40 -0.91 6.16 2.55; H41 -2.43 5.30 2.93; O42 0.50 4.01 1.97; Ir(s) -1.42 -1.15 0.01; Ir(s) -1.50 1.62 0.30; Ir(s) 1.28 -1.20 -0.06; Ir(s) 1.31 1.51 0.12; Ir(s) -4.21 -3.95 0.04; Ir(s) -4.14 -1.18 0.08; Ir(s) -1.46 -3.89 0.00; Ir(s) 1.29 -3.91 0.07; Ir(s) 3.98 -1.17 0.08; Ir(s) 4.05 1.55 0.00; Ir(s) -1.46 4.31 -0.02; Ir(s) 1.26 4.28 0.10"}}, "notes": ["Whatever has over nine atoms other than H is in a wider cell than the rest. Each energy is taken against its own cell's clean slab."], "run_times": ["a search for a fragment's poses with the learned potential PET-MAD (167 atoms): 3,024 s on 16 vCPUs (Intel Xeon).", "a search for a step's saddles with the learned potential PET-MAD, 2 runs (167 atoms): 3,219 to 3,763 s each on 16 vCPUs (AMD EPYC, Intel Xeon 6975P-C).", "rev-vdW-DF2 search for a saddle and its ends in our DFT code, with the learned potential PET-MAD choosing the steps, 3 runs (167 atoms): 5,899 to 7,065 s each on 16 vCPUs (AMD EPYC 9755, Intel Xeon).", "rev-vdW-DF2 relaxation of a slab in our DFT code (125 atoms): 186 s on 16 vCPUs (Intel Xeon).", "a run of our DFT code that needed more memory, 2 runs (125 to 167 atoms): 365 to 696 s each on 16 vCPUs (Intel Xeon).", "rev-vdW-DF2 single point on a slab in our DFT code, with a search for lower electronic states, 2 runs (125 to 167 atoms): 1,108 to 1,316 s each on 32 vCPUs (Intel Xeon).", "r²SCAN+rVV10 single point on a slab in our DFT code, with a search for lower electronic states, 2 runs (125 to 167 atoms): 524 to 667 s each on 16 vCPUs (AMD EPYC).", "optB88-vdW single point on a slab in our DFT code, with a search for lower electronic states, 2 runs (125 to 167 atoms): 178 to 364 s each on 16 vCPUs (AMD EPYC).", "RPBE single point on a slab in our DFT code, with a search for lower electronic states, 2 runs (125 to 167 atoms): 165 to 260 s each on 16 vCPUs (AMD EPYC, Intel Xeon).", "rev-vdW-DF2 single point on a slab in our DFT code, with a search for lower electronic states (125 atoms): 92 s on 16 vCPUs (AMD EPYC).", "searches for saddles and their ends with a learned potential, and not DFT (167 atoms): 16 s on one shared H100.", "rev-vdW-DF2 force constants of an adsorbate by finite differences in our DFT code, 7 runs (167 atoms): 1,688 to 5,052 s each on 16 vCPUs (AMD EPYC, Intel Xeon)."]}